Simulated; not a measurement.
{"series": "recombinative desorption, as the reaction changes (crystal: GaN; face: (10-10); cover of the other sites: none; site: two bonded surface atoms; strain: strained by +3.0% in its plane)", "what_changes": "the reaction", "about": "These values are gathered from the members' own records, and the series may have further members that aren't given here. A pair of members is compared in the methods that have both. The methods disagree on it if two put it in opposite orders, each by more than any stated margin, and it's otherwise too close to tell if one is within that margin. Signs are counted likewise. A percentage is null where the mean size is within the margin. Agreement between methods doesn't show that they're right.", "quantities": [{"quantity": "the barrier from the lowest earlier minimum on the surface to the saddle, in eV", "methods_and_checks": ["Plane-wave PAW DFT on slabs in the DFT code, with no zero-point terms. A learned potential proposed the structures, r²SCAN+rVV10 converged them, and any other method is a single point on those. This sort of step missed our check against measurements. Against 6 measured barriers to the desorption of H₂ from Si, Ge and diamond, and of HCl and HBr from Ge, with zero-point terms added and the lowest of our mechanisms for each, r²SCAN+rVV10 was off by 0.33 eV on average (15% of their mean size), and too high in 4. On the same structures the error was 0.34 eV (15%) in HSE06-D3(BJ), 0.43 eV (19%) in rev-vdW-DF2, 0.49 eV (21%) in RPBE. Of 8 differences over 0.3 eV between those cases, r²SCAN+rVV10 had the right sign in 8, and was off by 0.63 eV (39%) on average. Most of the references rest on desorption peaks with an assumed prefactor, and are uncertain by about 15%. The largest misses, on diamond, are each for one mechanism. RPBE has no dispersion term, so can put a state that dispersion binds, as it does a large adsorbed molecule, far too high. The methods' agreement is therefore also counted without it."], "members": [{"member": "CH₃* + H* → CH₄(g), at two bonded surface atoms (Ga–CH₃ and N–H)", "r²SCAN+rVV10": 2.33, "HSE06-D3(BJ)": 2.4, "rev-vdW-DF2": 2.28, "RPBE": 2.3, "ωB97M-V": 2.55}, {"member": "H* + H* → H₂(g), at two bonded surface atoms (Ga–H and N–H)", "r²SCAN+rVV10": 2.39, "HSE06-D3(BJ)": 2.45, "rev-vdW-DF2": 2.3, "RPBE": 2.32, "ωB97M-V": 2.6}], "agreement": {"margin": 0.03, "all methods but RPBE": {"on_each_member's_sign": {"agree": 2, "disagree": 0}, "on_each_pair's_order": {"agree": 0, "disagree": 0, "too_close_to_tell": 1}}, "all methods": {"on_each_member's_sign": {"agree": 2, "disagree": 0}, "on_each_pair's_order": {"agree": 0, "disagree": 0, "too_close_to_tell": 1}}, "HSE06-D3(BJ) against r²SCAN+rVV10": {"on_each_member's_sign": {"agree": 2, "disagree": 0}, "on_each_pair's_order": {"agree": 1, "disagree": 0}, "mean_difference": 0.065, "mean_absolute_difference_as_percent_of_the_mean_size": 2.8, "mean_absolute_difference_in_changes_between_members_as_percent_of_their_mean_size": 16.7}, "rev-vdW-DF2 against r²SCAN+rVV10": {"on_each_member's_sign": {"agree": 2, "disagree": 0}, "on_each_pair's_order": {"agree": 0, "disagree": 0, "too_close_to_tell": 1}, "mean_difference": -0.07, "mean_absolute_difference_as_percent_of_the_mean_size": 3.0, "mean_absolute_difference_in_changes_between_members_as_percent_of_their_mean_size": 66.7}, "ωB97M-V against r²SCAN+rVV10": {"on_each_member's_sign": {"agree": 2, "disagree": 0}, "on_each_pair's_order": {"agree": 1, "disagree": 0}, "mean_difference": 0.215, "mean_absolute_difference_as_percent_of_the_mean_size": 9.1, "mean_absolute_difference_in_changes_between_members_as_percent_of_their_mean_size": 16.7}, "RPBE against r²SCAN+rVV10": {"on_each_member's_sign": {"agree": 2, "disagree": 0}, "on_each_pair's_order": {"agree": 0, "disagree": 0, "too_close_to_tell": 1}, "mean_difference": -0.05, "mean_absolute_difference_as_percent_of_the_mean_size": 2.1, "mean_absolute_difference_in_changes_between_members_as_percent_of_their_mean_size": 66.7}}}, {"quantity": "the largest rise on the whole way from the reactants to the products, any desorption included, in eV", "methods_and_checks": ["Plane-wave PAW DFT on slabs in the DFT code, with no zero-point terms. A learned potential proposed the structures, r²SCAN+rVV10 converged them, and any other method is a single point on those. This sort of step missed our check against measurements. Against 6 measured barriers to the desorption of H₂ from Si, Ge and diamond, and of HCl and HBr from Ge, with zero-point terms added and the lowest of our mechanisms for each, r²SCAN+rVV10 was off by 0.33 eV on average (15% of their mean size), and too high in 4. On the same structures the error was 0.34 eV (15%) in HSE06-D3(BJ), 0.43 eV (19%) in rev-vdW-DF2, 0.49 eV (21%) in RPBE. Of 8 differences over 0.3 eV between those cases, r²SCAN+rVV10 had the right sign in 8, and was off by 0.63 eV (39%) on average. Most of the references rest on desorption peaks with an assumed prefactor, and are uncertain by about 15%. The largest misses, on diamond, are each for one mechanism. RPBE has no dispersion term, so can put a state that dispersion binds, as it does a large adsorbed molecule, far too high. The methods' agreement is therefore also counted without it."], "members": [{"member": "CH₃* + H* → CH₄(g), at two bonded surface atoms (Ga–CH₃ and N–H)", "r²SCAN+rVV10": 2.33, "HSE06-D3(BJ)": 2.4, "rev-vdW-DF2": 2.28, "RPBE": 2.3, "ωB97M-V": 2.55}, {"member": "H* + H* → H₂(g), at two bonded surface atoms (Ga–H and N–H)", "r²SCAN+rVV10": 2.39, "HSE06-D3(BJ)": 2.45, "rev-vdW-DF2": 2.3, "RPBE": 2.32, "ωB97M-V": 2.6}], "agreement": {"margin": 0.03, "all methods but RPBE": {"on_each_member's_sign": {"agree": 2, "disagree": 0}, "on_each_pair's_order": {"agree": 0, "disagree": 0, "too_close_to_tell": 1}}, "all methods": {"on_each_member's_sign": {"agree": 2, "disagree": 0}, "on_each_pair's_order": {"agree": 0, "disagree": 0, "too_close_to_tell": 1}}, "HSE06-D3(BJ) against r²SCAN+rVV10": {"on_each_member's_sign": {"agree": 2, "disagree": 0}, "on_each_pair's_order": {"agree": 1, "disagree": 0}, "mean_difference": 0.065, "mean_absolute_difference_as_percent_of_the_mean_size": 2.8, "mean_absolute_difference_in_changes_between_members_as_percent_of_their_mean_size": 16.7}, "rev-vdW-DF2 against r²SCAN+rVV10": {"on_each_member's_sign": {"agree": 2, "disagree": 0}, "on_each_pair's_order": {"agree": 0, "disagree": 0, "too_close_to_tell": 1}, "mean_difference": -0.07, "mean_absolute_difference_as_percent_of_the_mean_size": 3.0, "mean_absolute_difference_in_changes_between_members_as_percent_of_their_mean_size": 66.7}, "ωB97M-V against r²SCAN+rVV10": {"on_each_member's_sign": {"agree": 2, "disagree": 0}, "on_each_pair's_order": {"agree": 1, "disagree": 0}, "mean_difference": 0.215, "mean_absolute_difference_as_percent_of_the_mean_size": 9.1, "mean_absolute_difference_in_changes_between_members_as_percent_of_their_mean_size": 16.7}, "RPBE against r²SCAN+rVV10": {"on_each_member's_sign": {"agree": 2, "disagree": 0}, "on_each_pair's_order": {"agree": 0, "disagree": 0, "too_close_to_tell": 1}, "mean_difference": -0.05, "mean_absolute_difference_as_percent_of_the_mean_size": 2.1, "mean_absolute_difference_in_changes_between_members_as_percent_of_their_mean_size": 66.7}}}, {"quantity": "the reaction energy, in eV", "methods_and_checks": ["Plane-wave PAW DFT on slabs in the DFT code, with no zero-point terms. A learned potential proposed the structures, r²SCAN+rVV10 converged them, and any other method is a single point on those. This sort of step missed our check against measurements. Against 6 measured barriers to the desorption of H₂ from Si, Ge and diamond, and of HCl and HBr from Ge, with zero-point terms added and the lowest of our mechanisms for each, r²SCAN+rVV10 was off by 0.33 eV on average (15% of their mean size), and too high in 4. On the same structures the error was 0.34 eV (15%) in HSE06-D3(BJ), 0.43 eV (19%) in rev-vdW-DF2, 0.49 eV (21%) in RPBE. Of 8 differences over 0.3 eV between those cases, r²SCAN+rVV10 had the right sign in 8, and was off by 0.63 eV (39%) on average. Most of the references rest on desorption peaks with an assumed prefactor, and are uncertain by about 15%. The largest misses, on diamond, are each for one mechanism. RPBE has no dispersion term, so can put a state that dispersion binds, as it does a large adsorbed molecule, far too high. The methods' agreement is therefore also counted without it."], "members": [{"member": "CH₃* + H* → CH₄(g), at two bonded surface atoms (Ga–CH₃ and N–H)", "r²SCAN+rVV10": 1.6, "HSE06-D3(BJ)": 1.68, "rev-vdW-DF2": 1.44, "RPBE": 1.07, "ωB97M-V": 1.68}, {"member": "H* + H* → H₂(g), at two bonded surface atoms (Ga–H and N–H)", "r²SCAN+rVV10": 1.88, "HSE06-D3(BJ)": 1.96, "rev-vdW-DF2": 1.69, "RPBE": 1.53, "ωB97M-V": 1.96}], "agreement": {"margin": 0.03, "all methods but RPBE": {"on_each_member's_sign": {"agree": 2, "disagree": 0}, "on_each_pair's_order": {"agree": 1, "disagree": 0}}, "all methods": {"on_each_member's_sign": {"agree": 2, "disagree": 0}, "on_each_pair's_order": {"agree": 1, "disagree": 0}}, "HSE06-D3(BJ) against r²SCAN+rVV10": {"on_each_member's_sign": {"agree": 2, "disagree": 0}, "on_each_pair's_order": {"agree": 1, "disagree": 0}, "mean_difference": 0.08, "mean_absolute_difference_as_percent_of_the_mean_size": 4.6, "mean_absolute_difference_in_changes_between_members_as_percent_of_their_mean_size": 0.0}, "rev-vdW-DF2 against r²SCAN+rVV10": {"on_each_member's_sign": {"agree": 2, "disagree": 0}, "on_each_pair's_order": {"agree": 1, "disagree": 0}, "mean_difference": -0.175, "mean_absolute_difference_as_percent_of_the_mean_size": 10.1, "mean_absolute_difference_in_changes_between_members_as_percent_of_their_mean_size": 10.7}, "ωB97M-V against r²SCAN+rVV10": {"on_each_member's_sign": {"agree": 2, "disagree": 0}, "on_each_pair's_order": {"agree": 1, "disagree": 0}, "mean_difference": 0.08, "mean_absolute_difference_as_percent_of_the_mean_size": 4.6, "mean_absolute_difference_in_changes_between_members_as_percent_of_their_mean_size": 0.0}, "RPBE against r²SCAN+rVV10": {"on_each_member's_sign": {"agree": 2, "disagree": 0}, "on_each_pair's_order": {"agree": 1, "disagree": 0}, "mean_difference": -0.44, "mean_absolute_difference_as_percent_of_the_mean_size": 25.3, "mean_absolute_difference_in_changes_between_members_as_percent_of_their_mean_size": 64.3}}}]}